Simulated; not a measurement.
{"formula": "SrFe3(CO3)4", "space_group": "R3", "property": "refractive index and optical absorption", "method": {"name": "r²SCAN+U by independent particles, moved to HSE06's gap, without excitons, local fields, phonons or spin–orbit coupling", "program": "dft", "known_error": "We have no test on magnets, and in our tests on 54 other crystals with direct gaps over 1.2 eV, it missed the refractive index measured below the gap by 3% on average."}, "notes": ["In a magnet one shift for all transitions is crude, and those within an ion's own shell, which colour many such crystals, are missing.", "The onsets share the error of HSE06's gap. In our tests on 44 magnetic insulators of 3d metals, HSE06 missed the measured gap, mostly an edge of absorption, by 0.7 eV on average, and was usually too wide.", "The remaining notes are on the crystal's structure and ground state.", "In our tests on oxides, the gap in r²SCAN with a U missed measured ones by 0.5 eV on average, and was about as often too wide as too narrow.", "r²SCAN+U can choose the wrong magnetic order, or give one to a crystal that really has none.", "With a U, an order of the d orbitals can distort a crystal far more than it really does."], "caution": "Some of these results are doubtful; see the notes after them.", "values": {"refractive_index_at_long_wavelengths": 1.75, "electronic_permittivity": 3.06, "refractive_index_at_589_nm": 1.77, "refractive_index_at_589_nm_by_polarisation": {"across c": 1.84, "along c": 1.63}, "birefringence_at_long_wavelengths": 0.198, "birefringence_at_589_nm": 0.213, "abbe_number": 42, "onset_of_direct_absorption_at_1_per_μm_eV": 3.87, "onset_above_band_gap_eV": 0.08, "onset_of_direct_absorption_at_10_per_μm_eV": 6.24, "direct_absorption_at_589_nm_per_μm": 0, "efficiency_of_an_ideal_solar_cell_0.5_μm_thick_by_direct_absorption_percent": 0.1}, "structure": {"cell": {"a": 9.673, "c": 8.084}, "sites": [["Sr", "3a", 0, 0, 0], ["Fe", "9b", 0.008, 0.5469, 0.0236], ["C", "3a", 0, 0, 0.527], ["C", "9b", 0.1232, 0.3361, 0.8605], ["O", "9b", 0.0017, 0.1934, 0.206], ["O", "9b", 0.016, 0.5959, 0.5452], ["O", "9b", 0.1219, 0.4435, 0.5], ["O", "9b", 0.134, 0.1323, 0.5274]], "relaxed_in": "r²SCAN+U (U = 2.5 eV on Fe)", "starting_structure": "a calculated one from the Alexandria database"}, "ground_state": {"method": "r²SCAN+U", "program": "dft", "energy_above_hull_meV_per_atom": 27, "magnetic_order": "antiferromagnetic"}, "notes_on_the_results": {"notes": ["Every transition is moved up by 0.65 eV, which makes the least direct gap 3.82 eV, as in HSE06. The band gap in HSE06 is 3.80 eV, and without phonons nothing is absorbed between the two.", "The transition across r²SCAN+U's least direct gap is weak: its Kane energy 2|p|²/m is 0.01 eV, as a mean over polarisations (0.02 across c and 0.00 along c). No transition at that point up to 3.0 eV higher has a mean Kane energy of 1 eV.", "Some polarisation reaches 1 per μm at 3.83 eV, and at 4.18 eV all of them do, a spread of 0.35 eV. By axis, it is first reached at 3.86 eV across c and 4.14 eV along c. In between, the strongest absorption falls back to 0.92 per μm, at 4.11 eV.", "Up to 11 eV, the mean ε₂, smoothed, has a peak of 3.0 at 8.7 eV.", "The order of its spins splits polarisations that the given structure makes alike, so the spread of the onsets is unsure, and the birefringence may owe something to that order.", "The remaining notes are on the crystal's structure and ground state.", "The crystal's relaxation began in space group R32 with 20 atoms in the primitive cell, and didn't keep that symmetry."]}, "run_times": {"this_property": ["HSE06 single point with band energies (40 atoms, 12 k-points, bands at 7 k-points, spin-polarised): 4.9 min on 16 vCPUs (AMD EPYC).", "r²SCAN+U single point with independent-particle optics, 2 runs (40 atoms, 88 k-points, spin-polarised): 10 min (1 k-point for the optics, 98 empty bands) and 50 min (142 empty bands) on 16 vCPUs (AMD EPYC).", "Together these used 17 vCPU-hours."]}}